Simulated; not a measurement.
{"formula": "KTaO3", "space_group": "Pm-3m", "property": "sound speeds, the Debye temperature, and rough estimates of the thermal conductivity", "method": {"name": "Christoffel's equation for sound, starting from the crystal as relaxed in AM05", "program": "VASP 6.6.1", "run_in": "AM05", "by_quantity": ["Debye temperature, longitudinal speed of sound, transverse speed of sound: AM05, from the elastic constants"], "in_general": "The elastic constants, from strained cells in the ground state's own method, give the speeds and the Debye temperature. Cahill's model gives the conductivity of a glass, and Slack's formula a rough one for the crystal, with no scattering calculated and the anharmonicity guessed from Poisson's ratio. In our test on 51 measured crystals, with r²SCAN's elastic constants, Slack's was typically off by a factor of 2.6, either way. The ground state's own program gives the stresses. Our own scripts fit the elastic constants to them, and apply the published formulas."}, "structure": {"cell": {"a": 3.99}, "sites": [["K", "1a", 0, 0, 0], ["Ta", "1b", 0.5, 0.5, 0.5], ["O", "3c", 0, 0.5, 0.5]], "relaxed_in": "AM05", "starting_structure": "a measured one from the Crystallography Open Database"}, "values": {"longitudinal_sound_speed_of_a_polycrystal_in_km/s": 7.28, "shear_sound_speed_of_a_polycrystal_in_km/s": 4.28, "Debye_mean_of_the_sound_speeds_in_km/s": 4.7, "highest_sound_speed_in_any_direction_in_km/s": 7.99, "lowest_sound_speed_in_any_direction_in_km/s": 3.78, "acoustic_impedance_of_a_polycrystal_in_MRayl": 51.0, "Debye_temperature_from_the_elastic_constants_in_K": 599, "least_lattice_thermal_conductivity_at_300_K_by_Cahill's_model_in_W/(m_K)": 1.29, "lattice_thermal_conductivity_at_300_K_by_Slack's_formula_in_W/(m_K)": 48.2}, "notes_on_the_results": {"notes": ["Sound, from the elastic constants by VASP's AM05: in a polycrystal 7.28 km/s lengthwise and 4.28 in shear, from a bulk modulus of 200 GPa, a shear modulus of 128 GPa and a density of 7.01 g/cm³. Its acoustic impedance is 51.0 MRayl.", "The three waves' speeds in km/s are 7.99, 3.78 and 3.78 along a. Over all directions they range from 3.78 to 7.99.", "Debye temperature: 599 K, from a mean speed of 4.70 km/s, which is over the single crystal's directions and weights the slowest waves most.", "Cahill's model gives 1.29 W/(m K) at 300 K for the conductivity that its lattice would have as a glass, which is roughly the least that it could have.", "Slack's formula gives 48 W/(m K) at 300 K, for 5 atoms in the primitive cell and a Grüneisen parameter of 1.43, which is only guessed from Poisson's ratio, 0.24. No scattering of phonons was calculated."]}, "run_times": {"this_calculation": ["The learned potential PET-OMat, finite-difference Hessian to precondition DFT's relaxation, 2 runs (5 atoms): 1 s each on 4 vCPUs (AMD EPYC).", "VASP, AM05 relaxation in a fixed cell for the elastic constants, 2 runs (5 atoms, 250 k-points, 1 step): 14 to 19 s each on 16 vCPUs.", "Together these used 8.9 vCPU-minutes."]}}